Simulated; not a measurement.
{"formula": "YAuAl3", "space_group": "I4mm", "property": "Bader charges", "method": {"name": "r²SCAN, with Bader's analysis of the density", "program": "our DFT code", "known_error": "In our tests on over 100 crystals, our DFT code's and VASP's mean charges of an element differed by 0.01 e in the median, and by about 0.3 e at most, in perchlorates, where our DFT code's match a calculation with all the electrons."}, "notes": ["Sites are numbered by element in the order of the structure's list, and are given only where an element's atoms differ by 0.05 e or more.", "A Bader charge is not an oxidation state: in a salt it's usually smaller, and in an alloy it also counts how the atoms share the space.", "Our own script averages the atoms' charges, and gives any maximum of the density on a bond between two like atoms of a non-metal or metalloid to those atoms.", "Electrons between the atoms, as in an electride, count as an atom's unless the density has a maximum there.", "The values leave out spin–orbit coupling."], "values": {"mean_charges_e": {"Y": 1.67, "Au": -3.3, "Al": 0.54}, "charges_of_unlike_sites_e": {"Al1": -0.24, "Al2": 0.93}, "mean_basin_volumes_Å3": {"Y": 16.7, "Au": 36.1, "Al": 14.8}}, "structure": {"cell": {"a": 4.183, "c": 11.106}, "sites": [["Y", "2a", 0, 0, 0], ["Au", "2a", 0, 0, 0.371], ["Al", "2a", 0, 0, 0.5913], ["Al", "4b", 0, 0.5, 0.24]], "relaxed_in": "r²SCAN", "starting_structure": "a calculated one, made by putting other elements into a structure from the Materials Project or the Crystallography Open Database and relaxing it with the learned potential PET-OMat"}, "ground_state": {"method": "r²SCAN", "program": "our DFT code", "energy_above_hull_meV_per_atom": 0, "magnetic_order": "none"}, "run_times": {"this_property": ["Our DFT code, r²SCAN single point with Bader charges (5 atoms, 864 k-points): 12 s on 4 vCPUs (AMD EPYC)."]}}